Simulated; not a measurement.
{"formula": "CsLiHfSe3", "space_group": "P2_1/m", "property": "relaxed structure and formation energy", "method": {"name": "r²SCAN+rVV10", "program": "dft"}, "notes": ["A learned potential took the relaxation's first steps, and DFT finished it. No distortion of lower symmetry was looked for, except any that an order of spins or orbitals brings, so the crystal may be unstable against one.", "The values with spin–orbit coupling rest on a further run, with no atom moved. All the others leave it out.", "The hull is built from a list of measured and predicted phases of these elements, in the same method. Most of those were relaxed by a learned potential and then loosely by DFT, which in a few left the potential's cell as it was.", "In our tests the cohesive energies of 22 transition metals missed by 0.4 eV per atom on average, and a compound carries its elements' errors in proportion.", "A label such as Se1 counts that element's sites, in the structure's order.", "The formation energy is relative to bcc Cs, bcc Li, hcp Hf and trigonal Se.", "Our list of phases has no other structure of this formula, so none was compared.", "The gap in r²SCAN+rVV10 is typically 20 to 30% too narrow, by our tests.", "With spin–orbit coupling a gap in r²SCAN+rVV10 is usually too narrow, so it needn't be nearer the real one than the gap without."], "values": {"formation_energy_eV_per_atom": -1.574, "energy_above_hull_meV_per_atom": 1, "cohesive_energy_eV_per_atom": 4.44, "band_gap_eV": 1.48, "gap_is_direct": true, "least_direct_gap_eV": 1.48, "density_g_per_cm3": 5.48, "volume_Å3_per_atom": 28.06, "magnetic_order": "none", "formation_energy_with_spin_orbit_eV_per_atom": -1.572, "band_gap_with_spin_orbit_eV": 1.37, "least_direct_gap_with_spin_orbit_eV": 1.37, "dimensions_of_bonding": 3, "is_polar": false, "nearest_neighbours_Å": {"Li–Se": 2.48, "Hf–Se": 2.58, "Cs–Se": 3.56}, "neighbours": {"Cs": "7 Se (2 at 3.56, 2 at 3.62 and 3 at 3.69 Å)", "Li": "4 Se (2 at 2.48, 1 at 2.50 and 1 at 2.57 Å) [LiSe₄ tetrahedron, angles 104 to 116°]", "Hf": "6 Se at 2.58 to 2.74 Å [HfSe₆ octahedron, angles 84 to 96°]", "Se1": "1 Li at 2.50 Å, 2 Hf at 2.69 Å and 3 Cs at 3.69 Å", "Se2": "3 Hf (2 at 2.72 and 1 at 2.74 Å) and 2 Cs at 3.56 Å", "Se3": "3 Li (2 at 2.48 and 1 at 2.57 Å), 1 Hf at 2.58 Å and 2 Cs at 3.62 Å"}, "shortest_distances_of_other_pairs_Å": {"Li–Li": 2.81, "Li–Hf": 3.27, "Cs–Cs": 3.97, "Hf–Hf": 3.97}, "lowest_mixture_of_other_formulas": [{"formula": "Cs2HfSe3", "space_group": "Cmcm", "share_of_atoms": 0.5, "formation_energy_eV_per_atom": -1.623, "structure_is_by_analogy": true}, {"formula": "Li2HfSe3", "space_group": "C2/m", "share_of_atoms": 0.5, "formation_energy_eV_per_atom": -1.527, "structure_is_from": "Alexandria"}], "energy_above_that_mixture_meV_per_atom": 1}, "structure": {"cell": {"a": 9.231, "b": 3.969, "c": 9.953, "beta": 112.6}, "sites": [["Cs", "2e", 0.2296, 0.25, 0.2663], ["Li", "2e", 0.075, 0.25, 0.6032], ["Hf", "2e", 0.68, 0.25, 0.1532], ["Se", "2e", 0.1348, 0.25, 0.8706], ["Se", "2e", 0.5259, 0.25, 0.8569], ["Se", "2e", 0.7829, 0.25, 0.4337]], "relaxed_in": "r²SCAN+rVV10", "before_relaxation": {"source": "a calculated one from the Open Quantum Materials Database", "space_group": "P2_1/m", "cell": {"a": 9.23, "b": 4.007, "c": 10.207, "beta": 113.3}, "sites": [["Cs", "2e", 0.2347, 0.25, 0.2701], ["Li", "2e", 0.0772, 0.25, 0.6021], ["Hf", "2e", 0.6803, 0.25, 0.1549], ["Se", "2e", 0.1324, 0.25, 0.8644], ["Se", "2e", 0.5293, 0.25, 0.8624], ["Se", "2e", 0.778, 0.25, 0.4308]]}}, "notes_on_the_results": {"notes": ["Through its 4 Se, Li shares edges with 2 Li and 2 Hf, and corners with 2 Li (Li–Se–Li 106°) and 1 Hf. Through its 6 Se, Hf shares edges with 2 Li and 4 Hf, and a corner with 1 Li. That count leaves out Cs.", "No moments survive from a start with parallel spins.", "The band gap is direct, at Γ."], "on_the_method": {"known_error": "On compounds with a large volume per atom in our tests, it missed measured formation enthalpies by 0.06 eV per atom and volumes by 1.7% on average. Its competing phases and elements may have used any of our builds. Put on one zero, their energies agreed within 0.13 meV per atom in nine of ten, but about one magnetic run in fifty ended in another state."}}, "run_times": {"relaxation_and_ground_state": ["The learned potential PET-MAD, first guess at the structure, which DFT may not use (12 atoms): 14 s on 4 vCPUs (AMD EPYC).", "r²SCAN+rVV10 single point, 2 runs (12 atoms): 9 s (24 k-points) and 21 s (32 k-points, spin-polarised) on 4 vCPUs (AMD EPYC).", "r²SCAN+rVV10 single point (12 atoms, 120 k-points): 10 s on 16 vCPUs (AMD EPYC).", "r²SCAN+rVV10 relaxation (12 atoms, 32 k-points, 5 steps): 11 s on 16 vCPUs (AMD EPYC).", "r²SCAN+rVV10 single point with band energies (12 atoms, 32 k-points, bands at 85 k-points): 11 s on 16 vCPUs (AMD EPYC).", "r²SCAN+rVV10 single point with band energies (12 atoms, 32 k-points, bands at 20 k-points): 14 s on 4 vCPUs (AMD EPYC).", "r²SCAN+rVV10+SOC single point with band energies, 2 runs (12 atoms, 24 k-points): 12 s (bands at 13 k-points) and 26 s (with a search for the band edges over many further k-points) on 16 vCPUs (AMD EPYC).", "Together these used 23 vCPU-minutes."]}}